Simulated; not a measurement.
{"formula": "Ca2LaFe2GaO8", "space_group": "Pm", "property": "effective masses", "method": {"name": "r²SCAN+U without spin–orbit coupling or phonons, as the bare bands' conductivity masses, averaged over each edge's carriers at 300 K", "program": "The DFT code and BoltzTraP2 26.3.1"}, "notes": ["A carrier's mass is the harmonic mean over directions.", "The distance to the next band is the least at one k-point, among the states within 0.1 eV of the edge.", "The moments are held in their order, which a real crystal may have lost at 300 K. Another order, even of nearly the same energy, can halve or double a heavy mass.", "Values are capped at 50 mₑ. A heavier mass is only rough, and the interpolation's noise can make it far too light.", "These masses can depend strongly on the U, and with the same U two codes differed by a quarter in one of our tests. Real carriers in such a crystal may hop as small polarons, which are left out.", "The remaining notes are on the crystal's structure and ground state.", "In our tests on oxides, the gap in r²SCAN with a U missed measured ones by 0.5 eV on average, and was about as often too wide as too narrow.", "r²SCAN+U can choose the wrong magnetic order, or give one to a crystal that really has none."], "caution": "Some of these results are doubtful; see the notes after them.", "structure": {"cell": {"a": 5.479, "b": 11.224, "c": 5.566, "beta": 90.05}, "sites": [["Ca", "2c", 0, 0.3144, 0], ["Ca", "2c", 0.5004, 0.3147, 0.455], ["La", "1a", 0.0538, 0, 0.9831], ["La", "1a", 0.5524, 0, 0.4699], ["Fe", "1b", 0.4763, 0.5, 0.9132], ["Fe", "1b", 0.9761, 0.5, 0.5423], ["Fe", "2c", 0.03, 0.177, 0.4871], ["Ga", "2c", 0.5304, 0.1757, 0.9699], ["O", "1a", 0.0254, 0, 0.5451], ["O", "1a", 0.5231, 0, 0.9033], ["O", "1b", 0.1323, 0.5, 0.8503], ["O", "1b", 0.6317, 0.5, 0.6048], ["O", "2c", 0.063, 0.3574, 0.4005], ["O", "2c", 0.2563, 0.2006, 0.7576], ["O", "2c", 0.3053, 0.1497, 0.2449], ["O", "2c", 0.5632, 0.3563, 0.0548], ["O", "2c", 0.7522, 0.2001, 0.7021], ["O", "2c", 0.801, 0.1494, 0.2027]], "relaxed_in": "r²SCAN+U (U = 2.5 eV on Fe)", "starting_structure": "a calculated one from the Materials Project"}, "values": {"electron_mass_mₑ": 17, "electron_masses_by_direction_mₑ": {"along a": 5.8, "along c": "over 50", "along b": "over 50"}, "electron_density_of_states_mass_mₑ": 10, "effective_density_of_conduction_states_at_300_K_per_cm3": 8.1e+20, "distance_to_the_next_conduction_band_of_its_spin_eV": 0.03, "hole_mass_mₑ": 1.8, "hole_masses_by_direction_mₑ": {"along a": 0.6, "along c": 18, "along b": "over 50"}, "hole_density_of_states_mass_mₑ": 5.7, "effective_density_of_valence_states_at_300_K_per_cm3": 3.4e+20, "distance_to_the_next_valence_band_of_its_spin_eV": 0.0}, "ground_state": {"method": "r²SCAN+U", "program": "dft", "energy_above_hull_meV_per_atom": 23, "magnetic_order": "antiferromagnetic"}, "notes_on_the_results": {"notes": ["Electrons: 5.77 mₑ along a, 540 along c and 840 along b, with a harmonic mean of 17.0. Their density-of-states mass, with all bands and valleys, is 10.1 mₑ. At the edge's own wavevector, the next band of its spin lies 0.06 eV higher. Among the states within 0.1 eV of the edge, that vertical distance falls to about 0.03 eV.", "Holes: 0.60 mₑ along a, 17.9 along c and 4200 along b, with a harmonic mean of 1.75. Their density-of-states mass, with all bands and valleys, is 5.71 mₑ. At the edge's own wavevector, the next band of its spin lies 0.03 eV lower. Among the states within 0.1 eV of the edge, that vertical distance falls to zero.", "The magnetic cell is twice as large as the crystal's primitive cell. That folds the bands, so the next band can be the same one, brought from another wavevector."], "on_the_method": {"known_error": "We have no test on magnets or on bands as narrow as its electrons', whose masses depend strongly on the functional and the U, and whose real carriers often hop as small polarons."}}, "run_times": {"this_property": ["r²SCAN+U single point with band energies, 9 runs (56 atoms, 64 k-points, spin-polarised): from 81 s (bands at 2 k-points) to 8.8 min (bands at 160 k-points) on 16 vCPUs (AMD EPYC), summing to 53 min.", "BoltzTraP2, band interpolation and Boltzmann transport (56 atoms, 30 bands, 426 irreducible k-points): 10 s on 4 vCPUs (AMD EPYC).", "Together these used 14 vCPU-hours."]}}